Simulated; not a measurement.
{"formula": "La8Ir3Au3N", "space_group": "R-3m", "property": "optical response and colour of a metal", "method": {"name": "r²SCAN", "program": "dft", "known_error": "In our tests on 21 metals, its reflectance near 633 nm missed the measured one by 4 percentage points in the median, but by 19 to 28 in copper, TiN and AuAl₂, and in an earlier test by 38 in VN."}, "notes": ["The spectrum is that of independent particles, without local fields or spin–orbit coupling. The free electrons' damping isn't calculated, but taken as 0.1 eV. The transitions between bands are smeared by 0.1 eV, and their lifetimes, which would smooth peaks and dips, are left out.", "A reflectance is a flat surface's at normal incidence, and the colour is that of its mirror reflection in daylight. They and ε are means over polarisations. The film is free-standing and has that mean ε, and the sunlight is AM1.5G. The sphere is far smaller than the wavelength, and a value for a range is a mean over photon energy. The dip is the lowest clear local minimum from 390 to 750 nm, and its place is only rough.", "r²SCAN puts the filled d bands of Au too high, so any transitions from them begin too low, in a true metal by some tenths of an eV. r²SCAN misplaces the f levels of La, so the transitions from or to them are unreliable.", "The lowest plasmon is taken as the first energy at which ε₁ rises through zero with an ε₂ under 2, or under 5 if that zero is sharp. The strongest peak of energy loss can lie far higher. Over 8 eV ε₁ often grazes zero, so the plasmon can be many eV wide, and another zero could have counted. Its energy hasn't been tested against measurement."], "values": {"unscreened_plasma_energy_of_free_electrons_eV": 2.49, "least_unscreened_plasma_energy_over_polarisations_eV": 2.24, "polarisation_of_plasmon_and_onset": "across c", "lowest_plasmon_eV": 11.37, "interband_onset_eV": null, "reflectance_percent": {"450 nm": 36, "550 nm": 33, "633 nm": 47, "650 nm": 49}, "permittivity_at_633_nm": {"ε1": -2.5, "ε2": 8.5}, "dip_in_reflectance": {"wavelength_nm": 510, "reflectance_percent": 30}, "interband_ε2": {"0.5 eV": 66, "0.75 eV": 42, "1 eV": 29, "1.25 eV": 23, "1.5 eV": 16, "2 eV": 8.0, "3 eV": 11, "5 eV": 7.7}, "plasmonic_quality_−ε1/ε2_at_633_nm": 0.29, "colour_CIELAB": {"L*": 66, "a*": 12, "b*": 0, "C*": 12}, "sunlight_absorbed_by_an_opaque_piece_percent": 47, "daylight_through_a_10_nm_film_percent": 50, "width_of_hyperbolic_range_eV": 0.0, "absorption_of_a_small_sphere_in_water_um2_per_um3": {"400 to 700 nm": 20, "700 to 1350 nm": 7.7}, "mean_interband_ε2_from_800_to_2500_nm": 33}, "structure": {"cell": {"a": 8.301, "c": 21.737}, "sites": [["La", "6c", 0, 0, 0.2413], ["La", "18h", 0.1553, 0.8447, 0.568], ["Ir", "9d", 0.5, 0, 0.5], ["Au", "9e", 0.5, 0, 0], ["N", "3b", 0, 0, 0.5]], "relaxed_in": "r²SCAN", "starting_structure": "a calculated one from the Alexandria database"}, "ground_state": {"method": "r²SCAN", "program": "dft", "energy_above_hull_meV_per_atom": 81, "magnetic_order": "none"}, "notes_on_the_results": {"notes": ["The free electrons' plasma energy is 2.49 eV (2.6 across c and 2.2 along c). The plasmon is given for light polarised across c, where the crystal conducts best. That polarisation's ε₁ first rises through zero at 2.10 eV, but with an ε₂ of 7.2 that is too damped to count as a plasmon. The lowest zero that is sharp, or has little loss, is the plasmon at 11.37 eV.", "Up to 8 eV, the mean ε₂ of the transitions between bands has a local peak of 14 at 3.4 eV. For light polarised across c, the ε₂ of the transitions between bands is already over 1 at 0.3 eV, the lowest energy that is looked at, so no onset is given. A clear window, in which it stays under 1 just above the plasmon, is looked for only where the plasmon lies under 5 eV.", "Between 0.5 and 5 eV, a small sphere of it in water absorbs with its most prominent peak at 2.04 eV, where its cross-section for each volume is 26 μm² per μm³ and ε is −1.2 + 7.4i for the polarisation that absorbs most. By 5 eV that cross-section has risen further, to 64. The sphere's plasmon needs ε₁ near −3.5 and a small ε₂.", "From 3.53 eV to 3.68 eV, ε₁ is negative for one polarisation and positive for another, and that is the widest of several such stretches. But to count as hyperbolic it has to be larger in size than ε₂ in both, and no such range is 0.05 eV wide. Within that stretch it comes nearest at 3.60 eV, where ε is −0.93 + 14i across c and 0.89 + 13i along c."]}, "run_times": {"this_property": ["r²SCAN single point with independent-particle optics (15 atoms, 162 k-points, 81-point k-mesh for the optics, 331 bands, k·p interpolation between the k-points): 8.5 min on 4 vCPUs (Intel Xeon)."]}}